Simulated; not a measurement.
{"formula": "C5H13NO", "space_group": "P2_12_12_1", "property": "effective masses", "method": {"name": "r²SCAN+rVV10 without spin–orbit coupling or phonons, as the bare bands' conductivity masses, averaged over each edge's carriers at 300 K", "program": "The DFT code and BoltzTraP2 26.3.1"}, "notes": ["A carrier's mass is the harmonic mean over directions.", "The distance to the next band is the least at one k-point, among the states within 0.1 eV of the edge.", "Values are capped at 50 mₑ. A heavier mass is only rough, and the interpolation's noise can make it far too light.", "Coordinates of k are in the reciprocal axes of the conventional cell.", "The remaining notes are on the crystal's structure and ground state.", "In a crystal of molecules, the gap in r²SCAN+rVV10 was typically 35 to 45% narrower than by G₀W₀ in our tests."], "caution": "Some of these results are doubtful; see the notes after them.", "structure": {"cell": {"a": 4.688, "b": 8.506, "c": 14.836}, "sites": [["C", "4a", 0.1427, 0.245, 0.3512], ["C", "4a", 0.1549, 0.5284, 0.4021], ["C", "4a", 0.2233, 0.3086, 0.8833], ["C", "4a", 0.2161, 0.4839, 0.4999], ["C", "4a", 0.226, 0.5937, 0.8359], ["H", "4a", -0.0058, 0.6035, 0.8478], ["H", "4a", 0.0081, 0.8097, 0.6066], ["H", "4a", 0.0536, 0.5256, 0.0108], ["H", "4a", 0.0771, 0.0325, 0.1084], ["H", "4a", 0.0912, 0.7549, 0.1534], ["H", "4a", 0.084, 0.0592, 0.275], ["H", "4a", 0.1173, 0.4755, 0.7208], ["H", "4a", 0.1192, 0.3726, 0.5199], ["H", "4a", 0.1356, 0.5742, 0.5455], ["H", "4a", 0.1942, 0.2049, 0.4193], ["H", "4a", 0.1851, 0.7782, 0.4294], ["H", "4a", 0.2314, 0.3544, 0.204], ["H", "4a", 0.2636, 0.2692, 0.8145], ["O", "4a", 0.2437, 0.1364, 0.2865], ["N", "4a", 0.2197, 0.4537, 0.2421]], "relaxed_in": "r²SCAN+rVV10", "starting_structure": "a measured one from the Crystallography Open Database"}, "values": {"electron_mass_mₑ": 2.9, "electron_masses_by_direction_mₑ": {"along b": 1.9, "along a": 3.1, "along c": 5.8}, "electron_density_of_states_mass_mₑ": 4.9, "effective_density_of_conduction_states_at_300_K_per_cm3": 2.7e+20, "conduction_bottom_at": "zone-boundary point k = (0, 0, 0.5)", "distance_to_the_next_conduction_band_eV": 0.0, "hole_mass_mₑ": 19, "hole_masses_by_direction_mₑ": {"along b": 8.5, "along a": 28, "along c": "over 50"}, "hole_density_of_states_mass_mₑ": 19, "effective_density_of_valence_states_at_300_K_per_cm3": 2.1e+21, "valence_top_at": "near k = (0.36, 0, 0)", "distance_to_the_next_valence_band_eV": 0.0}, "ground_state": {"method": "r²SCAN+rVV10", "program": "dft", "energy_above_hull_meV_per_atom": 81, "magnetic_order": "none"}, "notes_on_the_results": {"notes": ["Two bands meet at the conduction bottom, to within 5 meV.", "Holes, whose edge lies at a point near k = (0.36, 0, 0): 8.54 mₑ along b, 28.2 along a and 160 along c, with a harmonic mean of 18.9. Their density-of-states mass, with all bands and valleys, is 19.3 mₑ. At the edge's own wavevector, the next band lies 0.01 eV lower. Among the states within 0.1 eV of the edge, that vertical distance falls to zero.", "The remaining notes are on the crystal's structure and ground state.", "Its volume ends 8% smaller than in the measured structure from which it began. The calculation leaves out thermal and zero-point expansion.", "Another structure of this formula, a measured one (COD 2208367) in space group P2_1/c, made of separate C₅H₁₁N and H₂O groups, lies 19 meV per atom below the crystal."], "on_the_method": {"known_error": "We have no test on crystals of molecules or on bands as narrow as its holes', whose masses depend strongly on the functional, and whose real carriers often hop as small polarons."}}, "run_times": {"this_property": ["r²SCAN+rVV10 single point with band energies, 6 runs (80 atoms, 16 k-points): from 11 s (bands at 1 k-point) to 2.2 min (bands at 320 k-points) on 16 vCPUs, summing to 8.1 min.", "BoltzTraP2, band interpolation and Boltzmann transport (80 atoms, 12 bands, 434 irreducible k-points): 5 s on 4 vCPUs (AMD EPYC).", "Together these used 2.2 vCPU-hours."]}}